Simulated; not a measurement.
{"formula": "CoZnGa4", "space_group": "Ibam", "property": "relaxed structure and formation energy", "method": {"name": "r²SCAN", "program": "dft", "known_error": "On alloys and other crystals with few anions or none in our tests, it missed measured formation enthalpies by 0.05 eV per atom and volumes by 1.5% on average. Its competing phases and elements may have used any of our builds. Put on one zero, their energies agreed within 0.13 meV per atom in nine of ten, but about one magnetic run in fifty ended in another state."}, "notes": ["A learned potential took the relaxation's first steps, and DFT finished it. No distortion of lower symmetry was looked for, except any that an order of spins or orbitals brings, so the crystal may be unstable against one.", "The hull is built from a list of measured and predicted phases of these elements, in the same method. Most of those were relaxed by a learned potential and then loosely by DFT, which in a few left the potential's cell as it was.", "In our tests the cohesive energies of 22 transition metals missed by 0.4 eV per atom on average, and a compound carries its elements' errors in proportion.", "The states at the Fermi level are averaged over about 0.1 eV.", "A label such as Ga1 counts that element's sites, in the structure's order.", "The formation energy is relative to ferromagnetic fcc Co (lower in r²SCAN than its usual form), hcp Zn and α-Ga.", "Our list of phases has no other structure of this formula, so none was compared.", "r²SCAN puts the magnetic metals Cr, Fe and Co too low in energy beside many of their compounds, so one that has been made can seem unstable, most of all where that element is among its competing phases. In our tests, the formation energies of CoSb, Co₂P, Zr₂Co, HfCo₂, FeGe, FeSi and Cr₃Si lay about 0.1 to 0.2 eV per atom above measured ones, but those of Pt's alloys with Cr or Fe (CrPt₃, FePt, FePt₃ and Fe₃Pt) lay about as far below."], "structure": {"cell": {"a": 8.062, "b": 9.714, "c": 5.087}, "sites": [["Co", "4a", 0, 0, 0.25], ["Zn", "4b", 0.5, 0, 0.25], ["Ga", "8j", 0.1066, 0.1883, 0], ["Ga", "8j", 0.2367, 0.9115, 0]], "relaxed_in": "r²SCAN", "before_relaxation": {"source": "a calculated one from the Alexandria database", "space_group": "Ibam", "cell": {"a": 8.157, "b": 9.842, "c": 5.16}, "sites": [["Co", "4a", 0, 0, 0.25], ["Zn", "4b", 0.5, 0, 0.25], ["Ga", "8j", 0.1071, 0.1891, 0], ["Ga", "8j", 0.2355, 0.9115, 0]]}}, "values": {"formation_energy_eV_per_atom": -0.049, "energy_above_hull_meV_per_atom": 80, "cohesive_energy_eV_per_atom": 2.97, "band_gap_eV": 0.0, "states_at_fermi_level_per_eV_per_atom": 0.23, "unenhanced_sommerfeld_coefficient_mJ_per_K2_per_mol_of_atoms": 0.54, "density_g_per_cm3": 6.72, "volume_Å3_per_atom": 16.6, "magnetic_order": "none", "dimensions_of_bonding": 3, "is_polar": false, "nearest_neighbours_Å": {"Co–Ga": 2.39, "Zn–Zn": 2.54}, "neighbours": {"Co": "8 Ga (4 at 2.39 and 4 at 2.45 Å) and 2 Co at 2.54 Å", "Zn": "2 Zn at 2.54 Å and 4 Ga at 2.62 Å", "Ga1": "2 Co at 2.39 Å and 7 Ga (1 at 2.51 and 6 at 2.89 to 3.07 Å)", "Ga2": "2 Co at 2.45 Å, 5 Ga (1 at 2.51 and 4 at 2.89 to 2.93 Å) and 2 Zn at 2.62 Å"}, "lowest_mixture_of_other_formulas": [{"formula": "Co2ZnGa5", "space_group": "P4_2/m", "share_of_atoms": 0.667, "formation_energy_eV_per_atom": -0.193, "structure_is_by_analogy": true}, {"formula": "Ga", "share_of_atoms": 0.25}, {"formula": "Zn", "share_of_atoms": 0.083}], "energy_above_that_mixture_meV_per_atom": 80}, "notes_on_the_results": {"notes": ["No lower state came from starting with parallel or opposed spins.", "Its electrons could fill whole bands, but these overlap the next by at least 1.53 eV."]}, "run_times": {"relaxation_and_ground_state": ["The learned potential PET-OMat, first guess at the structure, which DFT may not use (12 atoms): 8 s on 4 vCPUs (Intel Xeon).", "r²SCAN single point, 7 runs (12 atoms): from 11 s (45 k-points, spin-polarised) to 34 s (192 k-points, spin-polarised, light settings) on 4 vCPUs (AMD EPYC), summing to 2.3 min.", "r²SCAN single point, 5 runs: from 8 s (12 atoms, 540 k-points) to 18 s (24 atoms, 96 k-points, spin-polarised, light settings) on 16 vCPUs, summing to 73 s.", "r²SCAN relaxation (12 atoms, 192 k-points, 6 steps): 13 s on 16 vCPUs (Intel Xeon).", "r²SCAN single point with band energies (12 atoms, 256 k-points, bands at 228 k-points): 13 s on 16 vCPUs (Intel Xeon).", "Together these used 36 vCPU-minutes."]}}